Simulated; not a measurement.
{"formula": "RhPSe", "space_group": "P2_13", "property": "Seebeck coefficient against doping and temperature", "of": {"carriers": "electrons"}, "method": {"name": "Boltzmann equation at a constant relaxation time, on HSE06's bands with spin–orbit coupling, as our own script fitted them to its levels and r²SCAN's", "program": "The DFT code and BoltzTraP2 26.3.1"}, "notes": ["BoltzTraP2 interpolated the bands from 335 k-points that symmetry leaves distinct, and misses further points near the edges by about 2 meV.", "Each mass is that of one parabolic band with as many electrons and the same conductivity or Seebeck coefficient.", "While one sign of carrier conducts, the coefficient depends on how the relaxation time changes with energy, and not on its length. The second set of values has scattering in proportion to the density of states, which in doped crystals missed measurements by more, nearly always falling short, and sometimes had the wrong sign.", "Doping only moves the Fermi level in the static crystal's bands, which is crude at 10²¹ per cm³. Phonon drag and polarons are left out, and whether the crystal can be so doped or so heated isn't calculated.", "The remaining notes are on the crystal's structure and ground state.", "A real form can lie above another if it is made at high pressure or temperature. DFT can also misrank two forms, as r²SCAN puts rutile above anatase, and hcp Co above bcc.", "The gap in r²SCAN is typically 20 to 30% too narrow, by our tests."], "caution": "Some of these results are doubtful; see the notes after them.", "values": {"net_doping_per_cm3": [1e+18, 1e+19, 1e+20, 1e+21], "seebeck_coefficient_microvolt_per_K": {"300 K": [-695, -498, -304, -136], "600 K": [-796, -598, -400, -212], "900 K": [-841, -643, -445, -250]}, "seebeck_coefficient_with_scattering_by_density_of_states_microvolt_per_K": {"300 K": [-619, -421, -230, -89], "600 K": [-747, -549, -354, -183], "900 K": [-817, -621, -424, -238]}, "conductivity_over_relaxation_time_1e18_per_ohm_m_s": {"300 K": [0.021, 0.21, 2.0, 18], "600 K": [0.018, 0.18, 1.8, 17], "900 K": [0.017, 0.17, 1.7, 17]}, "undoped_seebeck_coefficient_microvolt_per_K": {"900 K": 604}, "undoped_seebeck_coefficient_with_scattering_by_density_of_states_microvolt_per_K": {"900 K": 918}, "undoped_conductivity_over_relaxation_time_1e18_per_ohm_m_s": {"900 K": 0.00055}, "undoped_carriers_of_each_sign_per_cm3": {"900 K": 7200000000000000.0}, "fermi_level_above_the_conduction_band_bottom_eV": {"300 K": [-0.14, -0.08, -0.02, 0.06], "600 K": [-0.35, -0.23, -0.11, 0.03], "900 K": [-0.57, -0.39, -0.21, -0.02]}, "conductivity_mass_in_electron_masses": {"300 K": [1.4, 1.4, 1.4, 1.6], "600 K": [1.6, 1.6, 1.6, 1.6], "900 K": [1.6, 1.6, 1.6, 1.7]}, "seebeck_mass_in_electron_masses": {"300 K": [4.8, 4.8, 4.9, 5.3], "600 K": [5.2, 5.2, 5.2, 5.3], "900 K": [4.9, 4.9, 4.9, 4.9]}, "highest_power_factor_over_relaxation_time_1e10_W_per_m_K2_s": {"300 K": 33, "600 K": 77, "900 K": 110}, "doping_at_that_power_factor_per_cm3": {"300 K": 1e+21, "600 K": 1e+21, "900 K": 1e+21}, "seebeck_coefficient_at_that_power_factor_microvolt_per_K": {"300 K": -136, "600 K": -212, "900 K": -250}, "gap_of_these_bands_eV": 1.79}, "structure": {"cell": {"a": 5.826}, "sites": [["Rh", "4a", 0.0138, 0.0138, 0.0138], ["P", "4a", 0.6135, 0.6135, 0.6135], ["Se", "4a", 0.3847, 0.3847, 0.3847]], "relaxed_in": "r²SCAN", "starting_structure": "a calculated one from the Materials Project"}, "ground_state": {"method": "r²SCAN", "program": "dft", "energy_above_hull_meV_per_atom": 20, "magnetic_order": "none"}, "notes_on_the_results": {"notes": ["The bands are r²SCAN's, corrected by a fit to HSE06's own levels at 34 k-points. Near the edges the fit misses a point that is left out of it by about 5 meV, on average.", "The bands have a gap of 1.79 eV, against a gap of 1.34 eV in r²SCAN with spin–orbit coupling.", "Within 0.3 eV of their bottom, the conduction bands have minima at a point near k = (0.27, 0.1, 0) (6 valleys, with one spin), at a point near k = (0.45, 0.45, 0.45) (one valley, 0.02 eV higher), at a point near k = (0.27, 0.1, 0) (6 valleys, with one spin, 0.05 eV higher), at R (one valley, shared by 2 bands, 0.05 eV higher) and further off at other points. Here k is in the reciprocal axes of the conventional cell. Valleys with a barrier of under 15 meV between them count as one. Where the coupling parts the spins, a valley that is named for a point may lie beside it.", "The undoped values hang on the gap, and the coefficient above all on the assumption that electrons and holes have the same relaxation time. At 900 K they hold only for a perfect crystal, since a real one's defects can outnumber so few carriers. At 900 K the coefficient can be tens of μV/K off, since the sums count no state over 18 kT from the Fermi level. At 300 and 600 K the gap is too wide for the sums to give them.", "The highest power factor is sought among the dopings of 10¹⁷ to 10²¹ per cm³ that give the coefficient the carriers' own sign, and leave the Fermi level within 0.5 eV of the gap. At 300, 600 and 900 K it is still rising at one of those limits.", "The remaining notes are on the crystal's structure and ground state.", "The crystal lies 20 meV per atom above another structure of this formula, one from Alexandria in space group Pca2_1."], "on_the_method": {"known_error": "In our only tests with gaps over 1 eV in r²SCAN, on three oxides and TiCoSb, whose gaps reach 2.2 eV, it fell short of all 14 measured coefficients, typically by a third."}}, "run_times": {"this_property": ["r²SCAN+SOC single point with band energies, 7 runs (12 atoms, 54 k-points): from 14 s (bands at 13 k-points) to 49 s (bands at 83 k-points) on 16 vCPUs (AMD EPYC), summing to 4.2 min.", "r²SCAN+SOC single point with band energies, 2 runs (12 atoms, 54 k-points): 28 s (bands at 4 k-points) and 32 s (bands at 8 k-points) on 4 vCPUs (AMD EPYC).", "Gaussian-process model of a hybrid's correction to the bands, 3 runs: 3 to 5 s each on 4 vCPUs, summing to 13 s.", "HSE06+SOC single point with band energies, 3 runs (12 atoms, 3×3×3 k-mesh, light settings): from 3.0 min to 4.5 min (both of those: bands at 9 k-points) on 16 vCPUs (AMD EPYC), summing to 12 min.", "BoltzTraP2, band interpolation and Boltzmann transport (12 atoms, 20 bands, 335 irreducible k-points): 16 s on 4 vCPUs (AMD EPYC).", "BoltzTraP2, band interpolation and search for valleys (12 atoms, 20 bands, 335 irreducible k-points): 14 s on 4 vCPUs (AMD EPYC).", "Together these used 4.4 vCPU-hours."]}}